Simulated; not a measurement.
{"formula": "C9H13ClN2O5", "space_group": "P-1", "property": "refractive index and optical absorption", "method": {"name": "r²SCAN+rVV10 by independent particles, moved to HSE06's gap, without excitons, local fields, phonons or spin–orbit coupling", "program": "dft", "known_error": "In our tests on three crystals of molecules or rare-gas atoms the refractive index was 6 to 9% too high, partly because their relaxed cells are denser than the measured ones."}, "notes": ["Local fields, which are strong in a molecule or a molecular ion, would lower the index most along its bonds, and can halve the birefringence, though they hardly changed a carbonate's.", "The onsets rest on HSE06's gap, which is too narrow in such crystals, and leave out excitons, which lower a real edge and so take back much of that error, or reverse it. In our two tests, that gap lay 0.3 and 0.4 eV above the measured edge of absorption.", "Coordinates of k are in the reciprocal axes of the conventional cell.", "The remaining notes are on the crystal's structure and ground state.", "In a crystal of molecules, the gap in r²SCAN+rVV10 was typically 35 to 45% narrower than by G₀W₀ in our tests."], "structure": {"cell": {"a": 4.818, "b": 8.852, "c": 13.022, "alpha": 91.6, "beta": 89.18, "gamma": 102.29}, "sites": [["C", "2i", -0.0071, 0.4714, 0.1752], ["C", "2i", 0.1259, 0.6384, 0.8975], ["C", "2i", 0.1181, 0.1816, 0.169], ["C", "2i", 0.1495, 0.7369, 0.535], ["C", "2i", 0.1823, 0.4353, 0.2456], ["C", "2i", 0.2083, 0.9286, 0.3912], ["C", "2i", 0.247, 0.2891, 0.2416], ["C", "2i", 0.2787, 0.7803, 0.4294], ["C", "2i", 0.3275, 0.5531, 0.3234], ["H", "2i", 0.0207, 0.0855, 0.6189], ["H", "2i", -0.034, 0.636, 0.3373], ["H", "2i", 0.0574, 0.4155, 0.8263], ["H", "2i", 0.0826, 0.2882, 0.4695], ["H", "2i", 0.1474, 0.8596, 0.9528], ["H", "2i", 0.1518, 0.0649, 0.1603], ["H", "2i", 0.2154, 0.6346, 0.5625], ["H", "2i", 0.2149, 0.8324, 0.5904], ["H", "2i", 0.2705, 0.6184, 0.9561], ["H", "2i", 0.2784, 1.0234, 0.4466], ["H", "2i", 0.3117, 0.9578, 0.3172], ["H", "2i", 0.3964, 0.2604, 0.2952], ["H", "2i", 0.5089, 0.792, 0.4318], ["O", "2i", 0.2779, 0.0848, 0.963], ["O", "2i", 0.2721, 0.8274, 0.1145], ["O", "2i", 0.3104, 0.1421, 0.7859], ["O", "2i", 0.417, 0.3441, 0.9124], ["O", "2i", 0.4303, 0.4498, 0.6478], ["N", "2i", 0.0617, 0.7785, 0.8978], ["N", "2i", 0.1762, 0.6555, 0.3552], ["Cl", "2i", 0.4325, 0.1858, 0.8856]], "relaxed_in": "r²SCAN+rVV10", "starting_structure": "a measured one from the Crystallography Open Database"}, "values": {"refractive_index_at_long_wavelengths": 1.68, "electronic_permittivity": 2.82, "refractive_index_at_589_nm": 1.71, "refractive_index_at_589_nm_by_polarisation": {"at 48° from c": 1.55, "at 39° from a": 1.77, "at 23° from b": 1.8}, "birefringence_at_long_wavelengths": 0.217, "birefringence_at_589_nm": 0.244, "abbe_number": 30, "onset_of_direct_absorption_at_1_per_μm_eV": 4.12, "onset_above_band_gap_eV": 0.06, "onset_of_direct_absorption_at_10_per_μm_eV": 4.29, "direct_absorption_at_589_nm_per_μm": 0, "efficiency_of_an_ideal_solar_cell_0.5_μm_thick_by_direct_absorption_percent": 0.0}, "ground_state": {"method": "r²SCAN+rVV10", "program": "dft", "energy_above_hull_meV_per_atom": 461, "magnetic_order": "none"}, "notes_on_the_results": {"notes": ["Every transition is moved up by 1.00 eV, which makes the least direct gap 4.12 eV, as in HSE06. The band gap in HSE06 is 4.05 eV, and without phonons nothing is absorbed between the two.", "The transition across r²SCAN+rVV10's least direct gap, at the zone-boundary point k = (0, 0.5, 0), is weak: its Kane energy 2|p|²/m is 0.08 eV, as a mean over polarisations. The first transition at that point whose mean Kane energy is 1 eV or more lies 1.48 eV higher.", "Some polarisation reaches 1 per μm at 4.12 eV, and at 4.50 eV all of them do, a spread of 0.38 eV. The first polarisation lies at 39° from b and the last at 29° from c, 85° apart.", "Up to 11 eV, the mean ε₂, smoothed by 0.1 eV, has 6 peaks, of which the lowest in energy and the most prominent are 0.72 at 4.3 eV, 2.4 at 6.1 eV, 1.5 at 6.6 eV and 2.6 at 7.3 eV.", "The remaining notes are on the crystal's structure and ground state.", "Its volume ends 9% smaller than in the measured structure from which it began. The calculation leaves out thermal and zero-point expansion."]}, "run_times": {"this_property": ["HSE06 single point with band energies (60 atoms, 12 k-points, bands at 4 k-points): 31 s on 16 vCPUs (Intel Xeon).", "r²SCAN+rVV10 single point with independent-particle optics (60 atoms, 36 k-points, 18-point k-mesh for the optics, 233 bands, k·p interpolation between the k-points): 69 s on 16 vCPUs (Intel Xeon).", "r²SCAN+rVV10 single point with independent-particle optics (60 atoms, 36 k-points, 1 k-point for the optics, 82 empty bands): 37 s on 16 vCPUs (Intel Xeon).", "Together these used 37 vCPU-minutes."]}}